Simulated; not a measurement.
{"formula": "SrCuPS4", "space_group": "I-4", "property": "piezoelectric response", "method": {"name": "r²SCAN+rVV10, from the Berry phases and stresses of strained cells, the Born charges and the vibrations at Γ, at 0 K, with the response to a field in r²SCAN", "program": "dft", "known_error": "In our tests of r²SCAN on three crystals like wurtzite, d₃₃ was 2 to 20% from the measured one, and a soft crystal's coefficients, or those whose electrons' and atoms' parts largely cancel, can be much further off."}, "notes": ["The coefficients are the independent ones of one domain, in Voigt's notation, with x along a and y in the plane of a and b. e is for a held strain, and d for a free crystal. Both change sign in the inverted crystal.", "The remaining notes are on the crystal's structure and ground state.", "r²SCAN+rVV10 puts Cu's and Ag's filled d levels too high, so such a compound's gap is typically 0.6 to 1.1 eV too narrow, and can close."], "structure": {"cell": {"a": 6.572, "c": 7.772}, "sites": [["Sr", "2a", 0, 0, 0], ["Cu", "2b", 0, 0, 0.5], ["P", "2c", 0, 0.5, 0.25], ["S", "8g", 0.1543, 0.2632, 0.3672]], "relaxed_in": "r²SCAN+rVV10", "starting_structure": "a calculated one from the Alexandria database"}, "values": {"largest_longitudinal_e_C_per_m2": 0.39, "largest_longitudinal_d_pC_per_N": 19.9, "largest_shear_d_pC_per_N": 95.7, "size_of_hydrostatic_d_pC_per_N": 0.0, "largest_longitudinal_g_mV_m_per_N": 173, "largest_thickness_coupling_k2_percent": 3.2, "largest_shear_thickness_coupling_k2_percent": 16.6, "largest_clamped_film_e31f_C_per_m2": 0.88, "largest_harvesting_figure_GPa": 8.8, "e_C_per_m2": {"e14": -0.08, "e15": 0.02, "e31": -0.43, "e36": -0.77}, "d_pC_per_N": {"d14": -4.8, "d15": 1.0, "d31": -20.7, "d36": -86.2}, "elastic_constants_GPa": {"C11": 64.4, "C12": 27.4, "C13": 29.8, "C33": 34.1, "C44": 15.9, "C66": 10.8, "C16": -4.0}}, "ground_state": {"method": "r²SCAN+rVV10", "program": "dft", "energy_above_hull_meV_per_atom": 114, "magnetic_order": "none"}, "notes_on_the_results": {"notes": ["The longitudinal e is largest in size along (x, y, z) = (0.68, 0.45, 0.58), at −0.39 C/m². Of that, +0.34 comes from the electrons with the atoms held, and −0.73 from the atoms' shifts.", "A plate's most nearly longitudinal thickness vibration has a coupling k² of up to 3.2%, with the plate's normal along (x, y, z) = (0.63, 0.41, 0.65). Along it, the static permittivity with the cell held is 10.2, and the stiffness against stretching is 54 GPa. A shear thickness vibration's k² is up to 16.6%, with the normal along (x, y, z) = (0.16, 0.73, 0.66). Its motion is along (x, y, z) = (0.97, −0.23, 0.04), with an e of 0.47 C/m² in size and a stiffness at zero field of 12.1 GPa. The static permittivity along that normal is 10.2.", "In a film that its substrate holds in the plane, the transverse coefficient e₃₁,f, which is the charge on its faces for a stretch in the plane, is up to 0.88 C/m² in size, with the film's normal along c. With that normal, e₃₁,f is −0.88 C/m² for a stretch along (x, y, z) = (0.86, 0.51, 0.00), against +0.88 for one across that. Of the −0.88, +0.29 comes from the electrons with the atoms held, and −1.17 from the atoms' shifts, to which the vibration at 61 cm⁻¹ (66% Sr and 24% Cu, by kinetic energy) gives −0.72. The harvesting figure e₃₁,f²/ε is up to 8.8 GPa, with the normal along c, where the film's relative permittivity is 10.0.", "In size, the largest longitudinal d is 19.9 pC/N, along (x, y, z) = (0.68, 0.45, 0.58). The largest voltage coefficient g of a plate with electrodes on its faces, which is d over the free crystal's permittivity, both along its normal, is 173 mV m/N, along (x, y, z) = (0.72, 0.48, 0.50). The largest shear coefficient of any cut is 95.7 pC/N in size, with the field along c, and the shear in the plane normal to the field. The crystal isn't polar, so an equal pressure on all sides gives no polarisation."]}, "run_times": {"this_property": ["r²SCAN+rVV10 finite-difference Γ-point phonons with their ground state (7 atoms, 96 k-points): 22 s on 16 vCPUs (AMD EPYC).", "r²SCAN DFPT permittivity and Born charges with their ground state (7 atoms, 96 k-points, further k-points of its own for the field's response): 7 s on 16 vCPUs (AMD EPYC).", "r²SCAN+rVV10 single point with Berry-phase polarisation, 5 runs (7 atoms, 4×4×4 k-mesh): 6 to 10 s each on 4 vCPUs, summing to 45 s.", "Together these used 11 vCPU-minutes."]}}